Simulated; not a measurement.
{"formula": "Ba2TeS4", "space_group": "P2_1/m", "property": "spin–orbit splittings at the band edges", "method": {"name": "r²SCAN with spin–orbit coupling", "program": "dft", "known_error": "In our tests on 11 semiconductors with no atom heavier than tellurium, r²SCAN's split-off energies were typically 5% under the measured ones (in Carrier and Wei, arXiv:cond-mat/0403409), while its gaps are usually too narrow, and its spin splittings have had only one test against measurement (Sakano et al., arXiv:1205.3005)."}, "notes": ["The bands, and so the gap, were made self-consistent with spin–orbit coupling, with no atom moved.", "The crystal has an inversion, which with time reversal keeps every level twofold, so no band's spins are split.", "Coordinates of k are in the reciprocal axes of the conventional cell.", "The remaining notes are on the crystal's structure and ground state.", "The gap in r²SCAN+rVV10 is typically 20 to 30% too narrow, by our tests."], "structure": {"cell": {"a": 7.162, "b": 6.627, "c": 8.965, "beta": 108.8}, "sites": [["Ba", "2e", 0.096, 0.25, 0.4153], ["Ba", "2e", 0.727, 0.25, 0.9377], ["Te", "2e", 0.5358, 0.25, 0.3425], ["S", "2e", 0.1999, 0.25, 0.0945], ["S", "2e", 0.8107, 0.25, 0.6142], ["S", "4f", 0.3143, 0.0132, 0.7531]], "relaxed_in": "r²SCAN+rVV10", "starting_structure": "a calculated one from the Alexandria database"}, "values": {"r²SCAN_gap_without_the_coupling_eV": 1.75, "r²SCAN_gap_with_the_coupling_eV": 1.73, "valence_top_at": "zone-boundary point k = (0, 0, 0.5)", "conduction_bottom_at": "zone-boundary point k = (0, 0, 0.5)", "valence_spin_splitting_meV": 0, "valence_spin_splitting_coefficient_α_eV_Å": 0, "conduction_spin_splitting_meV": 0, "conduction_spin_splitting_coefficient_α_eV_Å": 0}, "ground_state": {"method": "r²SCAN+rVV10", "program": "dft", "energy_above_hull_meV_per_atom": 59, "magnetic_order": "none"}, "notes_on_the_results": {"notes": ["Without the coupling, neither edge is a threefold level that lies clear of the other bands, so no split-off energy is given."]}, "run_times": {"this_property": ["r²SCAN single point, 2 runs (14 atoms): 10 s (24 k-points) and 21 s (96 k-points) on 4 vCPUs (AMD EPYC).", "r²SCAN single point with band energies (14 atoms, 24 k-points, bands at 86 k-points): 13 s on 16 vCPUs (AMD EPYC).", "r²SCAN single point with band energies (14 atoms, 24 k-points, bands at 31 k-points): 19 s on 4 vCPUs (AMD EPYC).", "r²SCAN+SOC single point with band energies (14 atoms, 24 k-points, with a search for the band edges over many further k-points): 20 s on 16 vCPUs (AMD EPYC).", "Together these used 12 vCPU-minutes."]}}